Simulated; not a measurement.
{"formula": "Gd5Pt3", "space_group": "P6_3/mcm", "property": "plasma frequency and Fermi velocity", "method": {"name": "r²SCAN", "program": "The DFT code and BoltzTraP2 26.3.1", "known_error": "In our tests on 28 metals, its plasma frequencies missed the measured ones by 13% in the median and were mostly too high, most of all in the magnets Fe and FeSn, at 1.7 and 2.6 times the measured."}, "notes": ["BoltzTraP2 interpolated the bands from 780 irreducible k-points. The sums over the Fermi surface are at 300 K, without spin–orbit coupling. The plasma frequency is Drude's, unscreened. All electrons are taken to have one mean free path λ, which isn't calculated. Correlations that make electrons heavier are left out.", "These are the figures of the magnetic order that is given, and can change much with that order.", "The remaining notes are on the crystal's structure and ground state.", "r²SCAN can choose the wrong magnetic order in a metal."], "structure": {"cell": {"a": 8.469, "c": 6.4}, "sites": [["Gd", "4d", "1/3", "2/3", 0], ["Gd", "6g", 0.2555, 0, 0.25], ["Pt", "6g", 0.609, 0, 0.25]], "relaxed_in": "r²SCAN", "starting_structure": "a calculated one from the Open Quantum Materials Database"}, "values": {"plasma_frequency_eV": 2.22, "rms_fermi_velocity_1e5_m_per_s": 2.4, "resistivity_times_mean_free_path_1e-16_ohm_m2": 27.5, "lowest_plasma_frequency_eV": 2.0, "highest_plasma_frequency_eV": 2.6, "resistivity_times_mean_free_path_along_best_axis_1e-16_ohm_m2": 20.3, "resistivity_times_mean_free_path_along_worst_axis_1e-16_ohm_m2": 33.5, "spin_polarisation_of_current_percent": 7}, "ground_state": {"method": "r²SCAN", "program": "dft", "energy_above_hull_meV_per_atom": 38, "magnetic_order": "ferromagnetic"}, "notes_on_the_results": {"notes": ["The plasma frequency is 2.00 eV in the ab plane and 2.60 along c, with a root mean square of 2.22.", "The resistivity times λ is 33.5 × 10⁻¹⁶ Ω m² in the ab plane and 20.3 along c, with a harmonic mean of 27.5.", "The mean plasma frequency is 1.63 eV for the majority spin and 1.51 eV for the minority spin, which add in squares. In these sums the two spins have 0.56 and 0.25 states per eV and atom, with root-mean-square velocities of 2.11 and 2.95 × 10⁵ m/s. With one relaxation time, the current's spin polarisation is 7%, in favour of the majority spin."]}, "run_times": {"this_property": ["r²SCAN single point with band energies, 18 runs (16 atoms, 288 k-points, spin-polarised): from 37 s (bands at 35 k-points) to 2.9 min (bands at 156 k-points) on 16 vCPUs, summing to 24 min.", "BoltzTraP2, band interpolation and Boltzmann transport, 5 runs (16 atoms): from 5 s (25 bands, 35 irreducible k-points) to 17 s (25 bands, 780 irreducible k-points) on 4 vCPUs (AMD EPYC), summing to 42 s.", "Together these used 6.3 vCPU-hours."]}}